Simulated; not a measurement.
{"formula": "Sr4RhCu3", "space_group": "Pmm2", "property": "orbital make-up of the electronic states", "method": {"name": "r²SCAN, with Löwdin's projections of the states", "program": "our DFT code", "known_error": "In our tests on 61 crystals, our DFT code and VASP agreed within 0.05 eV on a centre and 1 point on a share nine times in ten, but another choice of orbitals often changes a share by 10 to 60% of itself, and typically moves a centre by 0.1 eV, or by 0.3 for an early metal's d and 0.7 for a metal's p."}, "notes": ["Our DFT code projects the states on free atoms' orbitals, made orthogonal by Löwdin's method, and our own script averages over energy, so counts and shares are approximate.", "A shell's centre is the mean energy of the middle 80% of its filled states, over all its element's atoms, and its marks are the means around their 10% and 90% points. Its count includes its share of the bonds, so a formally empty shell has one too.", "Energies are from the Fermi level, and states are counted down to −12 eV. A shell may have gaps between its marks, so its centre is a mean and needn't be a level. Weight in a distant band can pull a mark far out, and the centre too.", "Densities of states are of both spins, and are converged to about 5%, except beside narrow peaks and in dips. Those at the Fermi level are averaged over about 0.1 eV, so beside a steep edge they take in its tail.", "The rest of the states lies in shells that aren't named, such as most elements' outer s, or in no orbital, as between the atoms. Most metals' empty p shells aren't projected on, so their neighbours' counts and shares take in part of that weight.", "The empty d shell of Sr is projected on for the shares, and not for the counts.", "The d shell of Sr is wide enough to take in part of the neighbours' states, so its weight at the Fermi level can be too high."], "structure": {"cell": {"a": 4.353, "b": 4.461, "c": 11.351}, "sites": [["Sr", "1a", 0, 0, 0], ["Sr", "1b", 0, 0.5, 0.4785], ["Sr", "1c", 0.5, 0, 0.7077], ["Sr", "1d", 0.5, 0.5, 0.2105], ["Rh", "1a", 0, 0, 0.2942], ["Cu", "1b", 0, 0.5, 0.8019], ["Cu", "1c", 0.5, 0, 0.4013], ["Cu", "1d", 0.5, 0.5, 0.901]], "relaxed_in": "r²SCAN", "starting_structure": "a calculated one from the Alexandria database"}, "values": {"filled_shells": {"Rh 4d": {"electrons_per_atom": 9.0, "centre_eV": -1.62, "lower_mark_eV": -3.1, "upper_mark_eV": -0.9}, "Cu 3d": {"electrons_per_atom": 9.9, "centre_eV": -2.92, "lower_mark_eV": -3.4, "upper_mark_eV": -2.2}}, "states_at_the_fermi_level_per_eV_per_atom": 0.57, "mean_states_per_eV_per_atom_in_ranges_from_the_fermi_level": {"−1.5 to 0 eV": 0.74, "−0.3 to 0 eV": 0.55, "0 to 0.3 eV": 0.55, "0 to 1.5 eV": 0.75}, "shares_at_the_fermi_level_percent": {"Sr 4d": 44, "Rh 4d": 13, "Cu 3d": 5, "the rest": 38}, "states_at_the_fermi_level_per_eV_per_atom_of_its_element": {"Sr 4d": 0.5, "Rh 4d": 0.58, "Cu 3d": 0.083}}, "ground_state": {"method": "r²SCAN", "program": "our DFT code", "energy_above_hull_meV_per_atom": 43, "magnetic_order": "none"}, "notes_on_the_results": {"notes": ["Within 1.5 eV of the Fermi level the density of states, per eV and atom and averaged over about 0.1 eV, is highest (1.35) at the lower end of that range. Within 1.5 eV of the Fermi level it is lowest (0.33) at −0.55 eV."]}, "run_times": {"this_property": ["Our DFT code, r²SCAN single point with density of states, 2 runs (8 atoms, 192 k-points, 1,350-point k-mesh for the density of states): 51 to 62 s each on 16 vCPUs (AMD EPYC).", "Of these, the runs added for the analysis of the shells (methods run: r²SCAN) used 17 vCPU-minutes.", "Of these, the runs added for the analysis of the Fermi level (methods run: r²SCAN) used 14 vCPU-minutes.", "A calculation may also rest on runs that weren't added for it."]}}